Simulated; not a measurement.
{"formula": "In3AlSb4", "space_group": "I-42m", "property": "point defect", "of": {"defect": "Al on In's site", "site": ["In", "4d", 0, 0.5, 0.25]}, "method": {"name": "HSE06 supercell at one k-point, with the atoms held where r²SCAN+rVV10 left them after a search in PBEsol, and corrected for its size", "program": "VASP 6.6.1, with our DFT code for the band gap and the permittivities, and pydefect 0.10.1 for the correction", "known_error": "This sort of defect wasn't checked systematically, but donors' levels deeper than 0.1 eV were 0.3 eV from measured ones on average, and anion vacancies' 0.5 eV."}, "notes": ["Charges from +2 to −2 were calculated, in a supercell of 48 atoms whose images lie 12.0 Å apart. There, at one mean-value k-point, away from Γ, VASP relaxed 14 defect structures with PBEsol, and then, with r²SCAN+rVV10, the best at each charge that the defect held. A relaxation stops, often at its first step in the second functional, once it is predicted to gain under 4 meV more in the first or 8 meV in the second, and that gain is counted. One that runs out of steps may have up to 50 meV left. The size correction (after Kumagai and Oba) uses a static permittivity of 15.1 to 15.2 by axis. Of two sites it is on the one that is lowest at a charge of 0, by 0.04 eV in PBEsol. Its other charges were started only there, and on another site its levels may differ.", "An electron that might trap itself beside it wasn't sought. Only the nearest neighbours are listed, so longer bonds may be left out.", "The remaining notes are on the crystal's structure and ground state.", "Without spin–orbit coupling, a narrow gap in r²SCAN+rVV10 of a compound of Sb, Te, Hg or Tl can be too wide as well as too narrow.", "With spin–orbit coupling a gap in r²SCAN+rVV10 is usually too narrow, so it needn't be nearer the real one than the gap without."], "structure": {"cell": {"a": 6.425, "c": 12.845}, "sites": [["In", "2a", 0, 0, 0], ["In", "4d", 0, 0.5, 0.25], ["Al", "2b", 0, 0, 0.5], ["Sb", "8i", 0.2395, 0.2395, 0.3792]], "relaxed_in": "r²SCAN+rVV10", "starting_structure": "a guess, made by putting other elements into another crystal's structure, and relaxing or resizing it with learned potentials"}, "values": {"host_band_gap_eV": 0.83, "stable_charges": [0], "transition_levels": []}, "ground_state": {"method": "r²SCAN+rVV10", "program": "our DFT code", "energy_above_hull_meV_per_atom": 1, "magnetic_order": "none"}, "notes_on_the_results": {"notes": ["VASP then ran HSE06 on one of the defect's structures and on the perfect cell, with the atoms held. Those are the states that were stable in r²SCAN or might become so, and the hybrid hasn't tested any other charge. The valence-band top is the perfect cell's highest level, moved by r²SCAN's step from its k-point to the true top, and the gap of 0.8 eV is HSE06's by our DFT code. These values leave out spin–orbit coupling, which narrows the ground state's gap by 0.22 eV.", "The defect is neutral at every Fermi level, with no level found in the gap. No positive state was found to be stable in the gap. No negative state was found to be stable in the gap.", "Counting from the valence-band top, the study from r²SCAN+rVV10's energies, in the same gap, has no level in the gap.", "At a charge of 0, it has 4 Sb at 2.69 Å, where In had 4 Sb at 2.81 Å."]}, "run_times": {"this_property": ["Our DFT code, r²SCAN single point, 2 runs (8 atoms): 7 s (32 k-points) and 11 s (147 k-points) on 4 vCPUs (AMD EPYC).", "Our DFT code, r²SCAN single point with band energies, 3 runs (8 atoms): from 11 s (5×5×5 k-mesh, bands at 3 k-points) to 20 s (5×5×5 k-mesh, bands at 61 k-points) on 4 vCPUs, summing to 48 s.", "Our DFT code, HSE06 single point with band energies (8 atoms, 75 k-points, bands at 1 k-point): 52 s on 16 vCPUs (AMD EPYC).", "Our DFT code, r²SCAN DFPT Γ-point phonons, permittivity and Born charges with their ground state (8 atoms, 147 k-points, further k-points of its own for the field's response): 71 s on 16 vCPUs (AMD EPYC).", "pydefect, finite-size charge corrections, 11 runs: 2 to 3 s each on 4 vCPUs (AMD EPYC), summing to 30 s.", "Its runs, timed or not, include those on the perfect crystal, and the semilocal search for the defect's structures."]}}